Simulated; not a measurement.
{"formula": "Nb2.25Ti0.75Se4", "space_group": "P6_3/m", "property": "random alloy", "of": {"alloy": "(Nb1-xTix)3Se4", "x": 0.25}, "method": {"name": "r²SCAN on a special quasirandom cell of 56 atoms, at 0 K and without the entropy of mixing", "program": "The DFT code, and icet 4.0 for the arrangement", "known_error": "We have no test on such alloys, and in our tests on eight alloys of two metals, the mixing energy missed the measured or fitted one by 17 meV per atom on average, and by 48 in Cu–Au."}, "notes": ["In our tests on metals, r²SCAN made strong magnets' moments 14% too large on average, and gave moments to many that have no magnetic order, which can also shift a mixing energy.", "Without a U, r²SCAN's gap in a compound with moments on an open d shell can be several times too narrow, or missing.", "The distances are means over each shared site's 8 nearest atoms.", "The formation energy is relative to bcc Nb, ω-Ti (lower in r²SCAN than its usual form) and trigonal Se."], "structure": {"cell": {"a": 10.061, "c": 3.516}, "sites": [[{"Nb": 0.75, "Ti": 0.25}, "6h", 0.4881, 0.1117, 0.25], ["Se", "2c", "1/3", "2/3", 0.25], ["Se", "6h", 0.3433, 0.2867, 0.25]], "relaxed_in": "r²SCAN", "starting_structure": "one between the relaxed Nb3Se4 and Ti3Se4, both begun in the structure of Nb3Se4, which is a measured one from the Crystallography Open Database"}, "values": {"mixing_energy_meV_per_atom": 14.6, "interaction_parameter_eV_per_shared_site": 0.182, "formation_energy_eV_per_atom": -1.098, "net_spin_moment_μB_per_atom": null, "mean_sizes_of_spin_moments_in_atomic_spheres_μB": {"Nb": 0.09, "Ti": 0.55}, "density_g_per_cm3": 6.04, "volume_Å3_per_atom": 22.02, "volume_above_vegards_law_percent": 0.2, "mean_nearest_neighbour_distances_Å": {"Nb–Nb": 2.88, "Nb–Ti": 3.05, "Nb–Se": 2.67, "Ti–Ti": 3.16, "Ti–Se": 2.62}}, "ground_state": {"method": "r²SCAN", "program": "dft", "energy_above_hull_meV_per_atom": 17}, "notes_on_the_results": {"notes": ["The mixing energy takes the end members on the cell's own k-points, and would be 14.1 meV per atom with them on their usual meshes. In our tests on small cells of metals, the k-points left errors of up to 4 meV per atom in the mixing energy.", "The cell's spins were started in the ferrimagnetic order that was found for Ti3Se4. No other start was tried, so a lower state may exist, and a real alloy's spins may be disordered. The mixing energy is taken from each end member's own lowest state, which for Nb3Se4 has no moments.", "The cell's net moment of 0.04 μB per atom doesn't count as a value, since it depends on how this one arrangement shares the atoms between the two directions of spin.", "The structure is the supercell's average, in Nb3Se4's symmetry, and the atoms lie up to 0.14 Å from its sites. A learned potential took the relaxation's first steps, and DFT finished it."]}, "run_times": {"this_property": ["r²SCAN single point, 2 runs (14 atoms): 10 s (160 k-points, light settings) and 19 s (63 k-points, spin-polarised) on 4 vCPUs (AMD EPYC).", "r²SCAN single point, 3 runs (14 atoms): from 9 s to 9 s (both of those: 160 k-points, spin-polarised, light settings) on 16 vCPUs (AMD EPYC), summing to 27 s.", "r²SCAN relaxation (14 atoms, 176 k-points, 6 steps): 16 s on 16 vCPUs (AMD EPYC).", "r²SCAN single point with band energies (14 atoms, 176 k-points, bands at 122 k-points): 21 s on 16 vCPUs (AMD EPYC).", "The learned potential PET-MAD, first guess at the structure, which DFT may not use (14 atoms): 14 s on 4 vCPUs (AMD EPYC).", "r²SCAN single point, 5 runs (14 atoms): from 15 s (160 k-points, light settings) to 1.9 min (320 k-points) on 4 vCPUs, summing to 4.3 min.", "r²SCAN single point, 16 runs: from 7 s (14 atoms, 350 k-points) to 10 min (56 atoms, 80 k-points, spin-polarised) on 16 vCPUs, summing to 23 min.", "r²SCAN relaxation, 6 runs: from 18 s (14 atoms, 176 k-points, 5 steps) to 17 min (56 atoms, 48 k-points, spin-polarised, 6 steps) on 16 vCPUs (Intel Xeon), summing to 29 min.", "r²SCAN single point with band energies (14 atoms, 350 k-points, bands at 212 k-points, spin-polarised): 49 s on 16 vCPUs (AMD EPYC).", "The learned potential PET-OMat, relaxations of the shaken end members, with the choice of their supercell (56 atoms): 38 s on 4 vCPUs (AMD EPYC).", "icet and the learned potential PET-OMat, search for a special quasirandom structure, and its relaxation to start DFT from (56 atoms): 45 s on 4 vCPUs (AMD EPYC).", "Together these used 15 vCPU-hours.", "Its runs, timed or not, include those on its pure end members."]}}